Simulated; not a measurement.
{"formula": "Ag2WO4", "space_group": "Pnnm", "property": "the gap and the moments in HISS, a hybrid with two range separations", "method": {"name": "a middle-range hybrid, starting from the crystal as relaxed in r²SCAN", "program": "dft", "run_in": "HISS", "in_general": "HISS has exact exchange only at middle range (Lucero et al., 2012). Spin–orbit coupling and zero-point motion are left out. Allowing for those, in our tests it usually beat HSE06 in main-group semiconductors above 1.5 eV (tetrahedral ones mostly within 0.3), copper and silver halides, and wide-gap ionic crystals, though there it stays too narrow. Narrower gaps were too wide, and transition-metal oxides' by up to 3 eV. The DFT code gives the levels and the moments, and our own scripts find the band edges among them.", "caveats": ["The authors of HISS fitted its three parameters partly to the band gaps of a small set of solids, and this crystal may have been among them."]}, "notes": ["The DFT code calculated the crystal as relaxed in r²SCAN, with no atom moved, in HISS, which has exact exchange only at middle range, on PBE: at most 36%, where two electrons are 0.8 Å apart, and none where they meet or are far apart."], "values": {"band_gap_by_HISS_in_eV": 3.6, "excess_of_the_least_direct_gap_over_the_band_gap_by_HISS_in_eV": 0.01}, "structure": {"cell": {"a": 6.169, "b": 10.136, "c": 12.125}, "sites": [["Ag", "2a", 0, 0, 0], ["Ag", "2c", 0, 0.5, 0], ["Ag", "4e", 0, 0, 0.2818], ["Ag", "8h", 0.0117, 0.2456, 0.1491], ["W", "4f", 0, 0.5, 0.3558], ["W", "4g", 0.4858, 0.7262, 0], ["O", "4g", 0.2961, 0.3896, 0], ["O", "4g", 0.3391, 0.916, 0], ["O", "8h", 0.1655, 0.6535, 0.3896], ["O", "8h", 0.1823, 0.1748, 0.3867], ["O", "8h", 0.1857, 0.4228, 0.2637]], "relaxed_in": "r²SCAN", "starting_structure": "a calculated one from the Materials Project"}, "notes_on_the_results": {"notes": ["Band gap (HISS): 3.60 eV, indirect, from a point near k = (0, 0.26, 0) to the zone-boundary point k = (0, 0.5, 0). At their nearest, the two edges' k-points lie 0.15 Å⁻¹ apart. The least direct gap is 3.62 eV, at a point near k = (0, 0.39, 0). r²SCAN's own gap is 1.87 eV, and its least direct gap is 1.89 eV. Here k is in the reciprocal axes of the conventional cell."]}, "run_times": {"this_calculation": ["HISS single point with band energies (56 atoms, 8 k-points, bands at 6 k-points): 7.7 min on 32 vCPUs (Intel Xeon)."]}}